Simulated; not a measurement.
{"formula": "Rb2CdThS4", "space_group": "P2/m", "property": "spin–orbit splittings at the band edges", "method": {"name": "r²SCAN with spin–orbit coupling", "program": "dft", "known_error": "In our tests on 11 semiconductors with no atom heavier than tellurium, r²SCAN's split-off energies were typically 5% under the measured ones (in Carrier and Wei, arXiv:cond-mat/0403409), while its gaps are usually too narrow, and its spin splittings have had only one test against measurement (Sakano et al., arXiv:1205.3005)."}, "notes": ["The bands, and so the gap, were made self-consistent with spin–orbit coupling, with no atom moved.", "The crystal has an inversion, which with time reversal keeps every level twofold, so no band's spins are split.", "Coordinates of k are in the reciprocal axes of the conventional cell.", "The remaining notes are on the crystal's structure and ground state.", "The gap in r²SCAN+rVV10 is typically 20 to 30% too narrow, by our tests."], "values": {"r²SCAN_gap_without_the_coupling_eV": 2.42, "r²SCAN_gap_with_the_coupling_eV": 2.42, "valence_top_at": "zone-boundary point k = (0.5, 0, 0)", "conduction_bottom_at": "Γ", "valence_spin_splitting_meV": 0, "valence_spin_splitting_coefficient_α_eV_Å": 0, "conduction_spin_splitting_meV": 0, "conduction_spin_splitting_coefficient_α_eV_Å": 0}, "structure": {"cell": {"a": 6.969, "b": 4.147, "c": 8.062, "beta": 108.39}, "sites": [["Rb", "1a", 0, 0, 0], ["Rb", "1e", 0.5, 0.5, 0], ["Cd", "1f", 0, 0.5, 0.5], ["Th", "1g", 0.5, 0, 0.5], ["S", "2m", 0.2286, 0, 0.6901], ["S", "2n", 0.2736, 0.5, 0.2964]], "relaxed_in": "r²SCAN+rVV10", "starting_structure": "a calculated one from the Alexandria database"}, "ground_state": {"method": "r²SCAN+rVV10", "program": "dft", "energy_above_hull_meV_per_atom": 38, "magnetic_order": "none"}, "notes_on_the_results": {"notes": ["Without the coupling, neither edge is a threefold level that lies clear of the other bands, so no split-off energy is given."]}, "run_times": {"this_property": ["r²SCAN single point, 2 runs (8 atoms): 18 s (48 k-points) and 37 s (180 k-points) on 4 vCPUs (Intel Xeon).", "r²SCAN single point with band energies, 2 runs (8 atoms, 48 k-points): 23 s (bands at 35 k-points) and 26 s (bands at 109 k-points) on 4 vCPUs (Intel Xeon).", "r²SCAN+SOC single point with band energies (8 atoms, 48 k-points, with a search for the band edges over many further k-points): 16 s on 16 vCPUs (Intel Xeon).", "Together these used 11 vCPU-minutes."]}}